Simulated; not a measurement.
{"formula": "GdMo2SbO9", "space_group": "C2/c", "property": "Bader charges", "method": {"name": "r²SCAN, with Bader's analysis of the density", "program": "our DFT code", "known_error": "In our tests on over 100 crystals, our DFT code's and VASP's mean charges of an element differed by 0.01 e in the median, and by about 0.3 e at most, in perchlorates, where our DFT code's match a calculation with all the electrons."}, "notes": ["Sites are numbered by element in the order of the structure's list, and are given only where an element's atoms differ by 0.05 e or more.", "A Bader charge is not an oxidation state: in a salt it's usually smaller, and in an alloy it also counts how the atoms share the space.", "Our own script averages the atoms' charges, and gives any maximum of the density on a bond between two like atoms of a non-metal or metalloid to those atoms.", "The values leave out spin–orbit coupling.", "The remaining notes are on the crystal's structure and ground state.", "In a wide-gap oxide of Ti, V, Nb, Ta, Mo or W, the gap in r²SCAN is typically 0 to 15% below the measured edge of absorption, by our tests.", "r²SCAN can choose the wrong magnetic order, or give one to a crystal that really has none."], "caution": "The crystal's structure or ground state is in some doubt; see the notes after the results.", "structure": {"cell": {"a": 12.985, "b": 14.243, "c": 10.792, "beta": 123.8}, "sites": [["Gd", "4e", 0, 0.1252, 0.25], ["Gd", "4e", 0, 0.6725, 0.25], ["Mo", "8f", 0.1537, 0.1063, 0.0272], ["Mo", "8f", 0.2468, 0.1877, 0.6964], ["Sb", "8f", 0.1348, 0.4835, 0.5353], ["O", "8f", 0.0183, 0.4422, 0.6005], ["O", "8f", 0.0798, 0.0156, 0.8999], ["O", "8f", 0.0838, 0.213, 0.9367], ["O", "8f", 0.1197, 0.2625, 0.2757], ["O", "8f", 0.1371, 0.0876, 0.1771], ["O", "8f", 0.1404, 0.1638, 0.5075], ["O", "8f", 0.18, 0.2677, 0.7559], ["O", "8f", 0.1886, 0.4083, 0.9248], ["O", "8f", 0.2105, 0.4221, 0.1998]], "relaxed_in": "r²SCAN", "starting_structure": "a calculated one from the Materials Project"}, "values": {"mean_charges_e": {"Gd": 2.32, "Mo": 2.75, "Sb": 2.02, "O": -1.09}, "charges_of_unlike_sites_e": {"O1": -1.3, "O2": -1.0, "O3": -1.06, "O4": -1.0, "O5": -1.06, "O6": -1.03, "O7": -1.06, "O8": -1.15, "O9": -1.16}, "mean_basin_volumes_Å3": {"Gd": 14.1, "Mo": 11.0, "Sb": 22.7, "O": 16.3}}, "ground_state": {"method": "r²SCAN", "program": "our DFT code", "energy_above_hull_meV_per_atom": 0, "magnetic_order": "ferromagnetic", "kind_of_order_is_decided_in_this_method": false}, "notes_on_the_results": {"notes": ["The remaining notes are on the crystal's structure and ground state.", "The magnetic order is undecided, since the lowest states are too close to rank with confidence."]}, "run_times": {"this_property": ["Our DFT code, r²SCAN single point with Bader charges (52 atoms, 48 k-points, spin-polarised): 3.0 min on 16 vCPUs (AMD EPYC)."]}}